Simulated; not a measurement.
{"formula": "BaSn4Sb2", "space_group": "R-3m", "property": "Bader charges", "method": {"name": "r²SCAN+rVV10, with Bader's analysis of the density", "program": "our DFT code", "known_error": "In our tests on over 100 crystals, our DFT code's and VASP's mean charges of an element differed by 0.01 e in the median, and by about 0.3 e at most, in perchlorates, where our DFT code's match a calculation with all the electrons."}, "notes": ["Sites are numbered by element in the order of the structure's list, and are given only where an element's atoms differ by 0.05 e or more.", "A Bader charge is not an oxidation state: in a salt it's usually smaller, and in an alloy it also counts how the atoms share the space.", "Our own script averages the atoms' charges, and gives any maximum of the density on a bond between two like atoms of a non-metal or metalloid to those atoms.", "Electrons between the atoms, as in an electride, count as an atom's unless the density has a maximum there.", "The values leave out spin–orbit coupling."], "values": {"mean_charges_e": {"Ba": 1.29, "Sn": 0.12, "Sb": -0.9}, "charges_of_unlike_sites_e": {"Sn1": 0.06, "Sn2": 0.19}, "mean_basin_volumes_Å3": {"Ba": 30.0, "Sn": 28.6, "Sb": 40.6}}, "structure": {"cell": {"a": 5.196, "c": 28.944}, "sites": [["Ba", "3a", 0, 0, 0], ["Sn", "6c", 0, 0, 0.1664], ["Sn", "6c", 0, 0, 0.4355], ["Sb", "6c", 0, 0, 0.2681]], "relaxed_in": "r²SCAN+rVV10", "starting_structure": "a calculated one from the Alexandria database"}, "ground_state": {"method": "r²SCAN+rVV10", "program": "our DFT code", "energy_above_hull_meV_per_atom": 158, "magnetic_order": "none"}, "run_times": {"this_property": ["Our DFT code, r²SCAN+rVV10 single point with Bader charges (7 atoms, 400 k-points): 34 s on 4 vCPUs (Intel Xeon)."]}}